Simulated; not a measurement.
{"formula": "Rb2NaLiS2", "space_group": "Ibam", "property": "relaxed structure and formation energy", "method": {"name": "r²SCAN+rVV10", "program": "dft"}, "notes": ["A learned potential took the relaxation's first steps, and DFT finished it. No distortion of lower symmetry was looked for, except any that an order of spins or orbitals brings, so the crystal may be unstable against one.", "The hull is built from a list of measured and predicted phases of these elements, in the same method. Most of those were relaxed by a learned potential and then loosely by DFT, which in a few left the potential's cell as it was.", "The formation energy is relative to bcc Rb, bcc Na, bcc Li and orthorhombic S₈.", "Our list of phases has no other structure of this formula, so none was compared.", "The gap in r²SCAN+rVV10 is typically 20 to 30% too narrow, by our tests."], "values": {"formation_energy_eV_per_atom": -1.343, "energy_above_hull_meV_per_atom": 11, "cohesive_energy_eV_per_atom": 3.1, "band_gap_eV": 3.18, "gap_is_direct": false, "least_direct_gap_eV": 3.26, "density_g_per_cm3": 2.91, "volume_Å3_per_atom": 25.17, "magnetic_order": "none", "dimensions_of_bonding": 3, "is_polar": false, "nearest_neighbours_Å": {"Li–S": 2.59, "Na–S": 2.75, "Rb–S": 3.3}, "neighbours": {"Rb": "5 S at 3.30 to 3.55 Å, 2 Na at 3.40 Å and 2 Li at 3.40 Å [1 more S at 3.91 Å]", "Na": "4 S at 2.75 Å [NaS₄ tetrahedron, angles 101 to 119°]", "Li": "4 S at 2.59 Å [LiS₄ tetrahedron, angles 103 to 115°]", "S": "2 Li at 2.59 Å, 2 Na at 2.75 Å and 5 Rb at 3.30 to 3.55 Å"}, "shortest_distances_of_other_pairs_Å": {"Na–Na": 3.21, "Li–Li": 3.21, "Na–Li": 3.23, "Rb–Rb": 3.91}, "lowest_mixture_of_other_formulas": [{"formula": "RbLiS", "space_group": "P4/nmm", "share_of_atoms": 0.5, "formation_energy_eV_per_atom": -1.412, "structure_is_from": "the Materials Project"}, {"formula": "RbNaS", "space_group": "P4/nmm", "share_of_atoms": 0.5, "formation_energy_eV_per_atom": -1.297, "structure_is_from": "the Materials Project"}], "energy_above_that_mixture_meV_per_atom": 11}, "structure": {"cell": {"a": 6.465, "b": 14.574, "c": 6.41}, "sites": [["Rb", "8j", 0.2501, 0.3269, 0], ["Na", "4a", 0, 0, 0.25], ["Li", "4b", 0.5, 0, 0.25], ["S", "8j", 0.2288, 0.5952, 0]], "relaxed_in": "r²SCAN+rVV10", "before_relaxation": {"source": "a calculated one from the Alexandria database", "space_group": "Ibam", "cell": {"a": 6.567, "b": 14.867, "c": 6.489}, "sites": [["Rb", "8j", 0.2461, 0.3281, 0], ["Na", "4a", 0, 0, 0.25], ["Li", "4b", 0.5, 0, 0.25], ["S", "8j", 0.2282, 0.595, 0]]}}, "notes_on_the_results": {"notes": ["Through its 4 S, Na shares edges with 2 Na and 2 Li, and corners with 4 Li. Through its 4 S, Li shares edges with 2 Na and 2 Li, and corners with 4 Na. That count leaves out Rb.", "No moments survive from a start with parallel spins.", "The band gap is indirect, from the zone-boundary point k = (0, 1, 0) to Γ. The least direct gap lies at Γ. Here k is in the reciprocal axes of the conventional cell."], "on_the_method": {"known_error": "On compounds with a large volume per atom in our tests, it missed measured formation enthalpies by 0.06 eV per atom and volumes by 1.7% on average. Its competing phases and elements may have used any of our builds. Put on one zero, their energies agreed within 0.13 meV per atom in nine of ten, but about one magnetic run in fifty ended in another state."}}, "run_times": {"relaxation_and_ground_state": ["The learned potential PET-MAD, first guess at the structure, which DFT may not use (12 atoms): 17 s on 4 vCPUs (AMD EPYC).", "r²SCAN+rVV10 single point, 2 runs (12 atoms): 11 s (128 k-points) and 13 s (32 k-points, spin-polarised) on 4 vCPUs (Intel Xeon).", "r²SCAN+rVV10 relaxation (12 atoms, 32 k-points, 5 steps): 13 s on 4 vCPUs (Intel Xeon).", "r²SCAN+rVV10 single point with band energies (12 atoms, 32 k-points, bands at 60 k-points): 6 s on 16 vCPUs (Intel Xeon).", "r²SCAN+rVV10 single point with band energies (12 atoms, 32 k-points, bands at 8 k-points): 8 s on 4 vCPUs (Intel Xeon).", "Together these used 5.7 vCPU-minutes."]}}